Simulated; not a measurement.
{"material": "amorphous SiO₂/largely crystalline HfO₂ with an oxide layer of 75% Al and 25% Ge", "family": "dipole layers between amorphous silica and largely crystalline hafnia", "design": {"dopant": "Ge", "codopant": "Al", "share": 75}, "added_cations_1e14_per_cm2": {"Al": 5.44, "Ge": 1.81}, "method": "Learned potentials made this structure. NEP89 quenched the two films, and PET-MAD relaxed them, and then, with every mass set to 25 u, melted the middle of the stack at 5000 K, held it at 3200 K for 4.5 ps, cooled it to 1400 K in 9 ps and then to 100 K, and relaxed it. r²SCAN at 500 eV (PAW, Γ point, dipole correction) then relaxed it for up to 12 steps, towards 0.12 eV/Å. Atoms tagged 0 stayed where the potentials put them, and those tagged 2 moved as one body. The undoped stacks' and crystalline oxides' values were calculated beforehand in the DFT code, with the same PAW files. A threshold shift is the vacuum step of a blank, which is the same stack with a layer of HfO₂, less this stack's.", "check_against_measurements": "This method missed its check: for six elements, differences between mean shifts were 0.32 V off, where 0.25 was allowed and predicting no change gives 0.44. That supports a large change's direction, and not its size. The other quantities are unchecked. Measured with Al alone, in other stacks: +40 mV for each 10¹⁴/cm² (Suarez-Segovia et al., IEEE Electron Device Letters), and +0.12 V for 0.56 nm of its oxide (Zheng et al., IEEE Transactions on Electron Devices, 2022). No measured shift was compared for Ge.", "limits": "There is no silicon channel, gate metal or fixed charge, and the layer was put at the interface by hand. The potentials have no explicit long-range electrostatics. PET-MAD's energies favour large dipoles more than r²SCAN's do, so it probably exaggerates differences between layers. The slab's free faces can set its gap. The melt's height is fixed by an assumed volume for each oxide, which the added thickness mostly repeats.", "note": "This is one small glass. Its step scatters from glass to glass by 0.6 to 1.2 V, depending on the layer, so only the mean of many is a prediction. A state's shares are as the DFT code divides it among the atoms, and another division would give other shares.", "zero_of_the_shifts": "The blank only adds HfO₂ to HfO₂, which should shift nothing, yet its vacuum step lies 0.26 ± 0.05 V from that of the stack with no layer, for an unknown cause. So the zero of these shifts is unsure by about that much, and those from the blank were mostly more negative than the measured ones.", "threshold_shift_of_all_cells_V": {"mean": 0.224, "standard_error": 0.083, "cells": 125, "mean_from_the_stack_with_no_layer": 0.476}, "r2SCAN": {"vacuum_step_hafnia_less_silica_eV": -2.407, "slab_gap_eV": 3.616, "highest_filled_state_shares": {"O": 0.95, "Si": 0.01, "Hf": 0.01, "Al": 0.02, "Ge": 0.01}, "lowest_empty_state_shares": {"O": 0.51, "Si": 0.02, "Hf": 0.14, "Al": 0.02, "Ge": 0.31}, "threshold_shift_V": 1.262, "largest_force_left_eV_per_angstrom": 0.095, "dopants": {"Al": {"effective_coordination_number": 4.15, "oxygen_bond_angstrom": 1.782, "share_of_its_oxygens_on_Si": 0.28, "share_of_its_oxygens_on_Hf": 0.5}, "Ge": {"effective_coordination_number": 3.98, "oxygen_bond_angstrom": 1.768, "share_of_its_oxygens_on_Si": 0.38, "share_of_its_oxygens_on_Hf": 0.38}}, "Si_O_Si_bridges": 43, "oxygens_on_one_Si": 10, "O_O_bonds": 0}, "structure_from_the_learned_potentials": {"cell_angstrom": [10.5, 10.5, 28.0], "elements": "O O O O O O O O O Si O O Si Si O Si Si Si O O O O O O O Si O O O O O Si O O O O O O O O O O Si Si Si O Si O O O Si O O O Si Si O O Si Si Si O Si O Si Si O O Si O Si Si O Hf O O Hf Hf Hf O O Hf Hf O O O O Hf O O O O Hf Hf Hf Hf Hf O O O O Hf Hf O O O Hf O Hf O O O Hf Hf O O Hf O O Hf O Hf O O O Hf Hf O O O O O O Hf O O O O O O O O O O O O Al O O Al Al O O O Al Al O O O Ge O O Al O Ge", "tags": "011011101101010001010010001001110010000111001101111111010001000001001111211122121221111211221111112221122222122211212222221212211111221222121111111111111111111111111", "positions_angstrom": [[2.528, 2.356, 7.634], [2.699, 8.069, 10.848], [9.42, 0.91, 9.951], [9.384, 2.866, 5.361], [2.905, 2.681, 12.29], [10.417, 4.51, 11.662], [10.241, 0.988, 14.996], [5.701, 1.542, 8.019], [4.392, 2.089, 10.231], [1.519, 7.883, 9.778], [9.777, 0.232, 5.631], [0.519, 6.786, 10.412], [1.121, 2.605, 8.408], [3.456, 2.622, 13.815], [4.651, 5.591, 5.092], [5.046, 5.304, 8.246], [5.757, 1.38, 6.407], [9.818, 9.872, 9.636], [10.267, 6.33, 7.447], [5.148, 5.407, 16.616], [6.161, 8.542, 7.749], [0.676, 4.146, 8.252], [4.226, 9.399, 12.551], [8.3, 8.687, 6.08], [2.06, 7.514, 8.232], [2.782, 2.344, 6.016], [2.736, 0.287, 11.041], [6.246, 7.569, 5.306], [6.214, 5.723, 7.214], [7.175, 0.176, 11.168], [0.838, 9.36, 9.703], [9.802, 5.86, 10.981], [2.756, 3.814, 5.328], [6.211, 10.37, 5.932], [7.148, 2.423, 10.101], [10.495, 1.789, 7.567], [9.468, 9.701, 8.086], [2.093, 6.323, 5.922], [4.251, 1.66, 5.793], [4.583, 9.329, 9.765], [1.61, 2.334, 9.948], [6.678, 8.093, 10.412], [6.706, 8.83, 6.252], [8.045, 3.649, 5.948], [3.597, 9.403, 11.077], [8.941, 1.992, 12.172], [3.29, 5.213, 5.91], [5.474, 7.743, 14.336], [5.078, 2.476, 13.873], [4.873, 6.668, 9.136], [2.909, 1.872, 10.841], [5.525, 4.057, 9.096], [7.288, 8.92, 12.943], [9.04, 8.972, 10.748], [1.117, 7.121, 6.961], [8.17, 1.428, 10.87], [1.428, 1.684, 5.367], [7.371, 4.934, 5.12], [9.78, 4.975, 8.213], [5.734, 1.629, 15.107], [6.162, 5.963, 5.609], [6.855, 2.518, 5.971], [9.676, 9.382, 6.515], [8.59, 4.231, 7.388], [10.389, 1.69, 5.935], [5.569, 8.146, 9.223], [3.717, 4.89, 7.44], [0.492, 8.458, 6.27], [7.532, 9.098, 11.343], [9.075, 5.35, 9.61], [5.697, 2.478, 9.359], [6.404, 9.144, 14.279], [3.654, 8.825, 22.908], [3.602, 3.805, 17.106], [0.127, 2.545, 19.15], [7.153, 5.299, 19.217], [1.905, 2.425, 22.478], [1.906, 7.674, 22.476], [1.366, 5.106, 14.794], [7.157, 6.384, 22.845], [3.723, 2.537, 18.721], [3.654, 5.01, 21.378], [5.405, 7.673, 22.477], [3.451, 10.498, 19.151], [8.797, 6.538, 12.054], [3.084, 3.845, 14.857], [7.08, 7.797, 19.081], [0.159, 10.26, 21.377], [1.956, 8.037, 17.301], [8.204, 4.173, 13.502], [0.153, 3.575, 22.902], [5.404, 9.14, 21.089], [1.839, 1.368, 18.726], [5.433, 1.426, 18.73], [5.491, 6.431, 18.766], [0.121, 9.154, 17.611], [0.114, 3.94, 17.667], [8.806, 8.004, 17.336], [0.156, 6.386, 22.844], [3.656, 1.135, 22.851], [1.906, 3.889, 21.086], [7.175, 9.27, 17.612], [3.728, 9.158, 17.575], [8.908, 9.144, 21.085], [1.907, 1.162, 20.896], [8.908, 6.415, 20.89], [8.905, 2.423, 22.471], [0.156, 8.827, 22.902], [8.774, 1.548, 18.836], [7.152, 3.574, 22.898], [5.402, 1.161, 20.89], [7.156, 1.134, 22.842], [8.816, 6.58, 18.857], [1.947, 6.573, 18.729], [5.405, 6.412, 20.893], [9.188, 2.682, 17.059], [5.404, 2.424, 22.472], [8.905, 3.892, 21.083], [8.911, 1.164, 20.889], [0.155, 5.009, 21.376], [1.908, 6.411, 20.893], [7.156, 10.257, 21.376], [0.24, 10.493, 19.213], [3.655, 3.576, 22.904], [0.167, 7.706, 19.017], [7.154, 5.009, 21.376], [3.655, 10.258, 21.382], [0.269, 5.212, 19.266], [3.653, 5.158, 18.897], [3.786, 7.68, 18.968], [4.971, 2.258, 16.471], [5.421, 10.349, 17.444], [1.908, 9.138, 21.084], [8.907, 7.676, 22.473], [7.215, 0.034, 19.273], [3.655, 6.384, 22.848], [0.156, 1.134, 22.848], [5.403, 3.89, 21.082], [1.729, 5.257, 16.883], [7.156, 8.825, 22.902], [7.04, 2.509, 18.753], [1.787, 2.8, 17.174], [0.102, 8.233, 15.731], [8.869, 0.13, 17.296], [7.632, 6.461, 15.163], [5.63, 7.792, 17.1], [3.573, 9.959, 14.076], [2.914, 1.222, 14.509], [2.256, 6.726, 14.363], [8.508, 5.848, 13.635], [8.874, 1.365, 15.893], [1.665, 0.108, 16.976], [9.401, 5.587, 17.156], [10.023, 5.992, 14.575], [9.331, 6.943, 15.925], [1.346, 0.531, 15.148], [7.344, 9.228, 15.561], [3.519, 8.971, 15.596], [0.475, 3.457, 14.004], [5.912, 6.717, 15.67], [5.39, 0.017, 14.515], [1.747, 9.629, 14.13], [1.842, 8.195, 15.185], [7.296, 1.622, 15.274], [9.642, 3.436, 12.859]]}, "structure_after_r2SCAN": {"cell_angstrom": [10.5, 10.5, 28.0], "elements": "O O O O O O O O O Si O O Si Si O Si Si Si O O O O O O O Si O O O O O Si O O O O O O O O O O Si Si Si O Si O O O Si O O O Si Si O O Si Si Si O Si O Si Si O O Si O Si Si O Hf O O Hf Hf Hf O O Hf Hf O O O O Hf O O O O Hf Hf Hf Hf Hf O O O O Hf Hf O O O Hf O Hf O O O Hf Hf O O Hf O O Hf O Hf O O O Hf Hf O O O O O O Hf O O O O O O O O O O O O Al O O Al Al O O O Al Al O O O Ge O O Al O Ge", "tags": "011011101101010001010010001001110010000111001101111111010001000001001111211122121221111211221111112221122222122211212222221212211111221222121111111111111111111111111", "positions_angstrom": [[2.528, 2.356, 7.634], [2.722, 8.004, 10.839], [9.415, 0.863, 9.915], [9.384, 2.866, 5.361], [2.935, 2.55, 12.27], [10.482, 4.379, 11.654], [10.264, 0.63, 14.674], [5.701, 1.542, 8.019], [4.389, 2.06, 10.2], [1.534, 7.831, 9.776], [9.777, 0.232, 5.631], [0.579, 6.689, 10.411], [1.121, 2.605, 8.408], [3.554, 2.324, 13.738], [4.651, 5.591, 5.092], [5.046, 5.304, 8.246], [5.757, 1.38, 6.407], [9.846, 9.832, 9.622], [10.267, 6.33, 7.447], [5.328, 4.991, 16.444], [6.161, 8.542, 7.749], [0.676, 4.146, 8.252], [4.346, 9.247, 12.46], [8.3, 8.687, 6.08], [2.06, 7.514, 8.232], [2.782, 2.344, 6.016], [2.781, 0.21, 11.04], [6.246, 7.569, 5.306], [6.214, 5.723, 7.214], [7.169, 0.073, 11.108], [0.857, 9.31, 9.715], [9.878, 5.747, 10.971], [2.756, 3.814, 5.328], [6.211, 10.37, 5.932], [7.133, 2.374, 10.124], [10.495, 1.789, 7.567], [9.468, 9.701, 8.086], [2.093, 6.323, 5.922], [4.251, 1.66, 5.793], [4.591, 9.298, 9.71], [1.605, 2.271, 9.943], [6.69, 8.004, 10.347], [6.706, 8.83, 6.252], [8.045, 3.649, 5.948], [3.634, 9.326, 11.024], [8.966, 1.807, 12.144], [3.29, 5.213, 5.91], [5.584, 7.399, 14.194], [5.169, 2.114, 13.75], [4.835, 6.654, 9.13], [2.919, 1.791, 10.795], [5.536, 4.054, 9.1], [7.352, 8.746, 12.838], [9.065, 8.891, 10.691], [1.117, 7.121, 6.961], [8.154, 1.335, 10.83], [1.428, 1.684, 5.367], [7.371, 4.934, 5.12], [9.78, 4.975, 8.213], [5.852, 1.279, 14.977], [6.162, 5.963, 5.609], [6.855, 2.518, 5.971], [9.676, 9.382, 6.515], [8.59, 4.231, 7.388], [10.389, 1.69, 5.935], [5.565, 8.107, 9.185], [3.717, 4.89, 7.44], [0.492, 8.458, 6.27], [7.556, 9.002, 11.255], [9.098, 5.279, 9.629], [5.699, 2.473, 9.35], [6.479, 8.822, 14.17], [3.825, 8.25, 22.723], [3.756, 3.367, 16.988], [0.29, 2.041, 18.957], [7.333, 4.763, 19.046], [2.076, 1.849, 22.293], [2.077, 7.098, 22.29], [1.517, 4.791, 14.652], [7.328, 5.809, 22.659], [3.852, 2.006, 18.573], [3.825, 4.434, 21.192], [5.576, 7.097, 22.291], [3.597, 9.952, 18.943], [8.862, 6.419, 12.028], [3.228, 3.522, 14.804], [7.24, 7.265, 18.868], [0.33, 9.685, 21.192], [2.118, 7.736, 17.397], [8.272, 3.944, 13.428], [0.324, 3.0, 22.716], [5.575, 8.565, 20.903], [1.984, 0.888, 18.523], [5.573, 0.935, 18.584], [5.676, 5.893, 18.572], [0.288, 8.701, 17.484], [0.261, 3.467, 17.471], [8.997, 7.571, 17.18], [0.327, 5.81, 22.659], [3.828, 0.56, 22.665], [2.077, 3.314, 20.901], [7.349, 8.81, 17.444], [3.969, 8.601, 17.434], [9.079, 8.568, 20.899], [2.078, 0.587, 20.711], [9.08, 5.839, 20.705], [9.076, 1.847, 22.286], [0.327, 8.252, 22.717], [8.94, 1.053, 18.663], [7.324, 2.998, 22.712], [5.573, 0.586, 20.705], [7.328, 0.558, 22.656], [8.977, 6.084, 18.682], [2.081, 6.115, 18.59], [5.576, 5.836, 20.707], [9.331, 2.216, 16.892], [5.575, 1.848, 22.286], [9.076, 3.317, 20.898], [9.082, 0.589, 20.703], [0.326, 4.433, 21.191], [2.079, 5.836, 20.707], [7.327, 9.682, 21.19], [0.388, 9.984, 19.071], [3.826, 3.001, 22.718], [0.282, 7.182, 18.894], [7.325, 4.434, 21.19], [3.826, 9.683, 21.196], [0.414, 4.679, 19.094], [3.834, 4.614, 18.733], [4.003, 7.112, 18.821], [5.118, 1.868, 16.35], [5.596, 9.9, 17.29], [2.079, 8.562, 20.899], [9.078, 7.1, 22.287], [7.416, -0.492, 19.109], [3.826, 5.809, 22.662], [0.327, 0.559, 22.662], [5.574, 3.315, 20.896], [1.859, 4.91, 16.741], [7.327, 8.25, 22.716], [7.196, 1.992, 18.614], [1.959, 2.403, 17.023], [0.351, 7.789, 15.602], [9.012, -0.31, 17.091], [7.778, 6.159, 15.059], [5.762, 7.365, 16.931], [3.666, 9.704, 13.991], [2.978, 0.925, 14.41], [2.408, 6.368, 14.092], [8.603, 5.606, 13.524], [8.977, 0.938, 15.696], [1.574, -0.204, 16.751], [9.567, 5.136, 16.968], [10.168, 5.667, 14.401], [9.523, 6.53, 15.794], [1.358, 0.202, 14.934], [7.461, 8.859, 15.419], [3.53, 8.602, 15.459], [0.562, 3.152, 13.941], [6.044, 6.324, 15.489], [5.46, -0.33, 14.491], [1.848, 9.344, 13.888], [1.948, 7.863, 14.808], [7.41, 1.269, 15.102], [9.721, 3.222, 12.796]]}, "run_times": ["melt and quench of 2 cells with the learned potential PET-MAD, 64 runs (165 atoms): 2,256 to 6,742 s each on 4 vCPUs (AMD EPYC, Intel Xeon).", "r²SCAN relaxation, 128 runs (165 atoms): 96 to 715 s each on 16 vCPUs (AMD EPYC, Intel Xeon).", "HSE06 single point, 4 runs (165 atoms): 383 to 537 s each on 16 vCPUs (AMD EPYC)."]}